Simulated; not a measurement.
{"formula": "CaNiRuP2", "space_group": "I-4m2", "property": "band gap", "method": {"name": "HSE06, without phonons or spin–orbit coupling", "program": "dft", "known_error": "In our tests HSE06 closed several narrow gaps, of up to 0.3 eV, and an optical one of 0.75 eV. A zero can also be false where the real crystal has a lower symmetry."}, "notes": ["The run keeps the crystal's symmetry, so it could miss a gap that needs orbitals or charges to order.", "An atomic sphere holds only a third to three quarters of a 4d or 5d ion's spin."], "caution": "The crystal's structure or ground state is in some doubt; see the notes after the results.", "structure": {"cell": {"a": 3.914, "c": 9.806}, "sites": [["Ca", "2a", 0, 0, 0], ["Ni", "2c", 0, 0.5, 0.25], ["Ru", "2d", 0, 0.5, 0.75], ["P", "4e", 0, 0, 0.3764]], "relaxed_in": "r²SCAN", "starting_structure": "a calculated one from the Open Quantum Materials Database"}, "values": {"band_gap_eV": 0.0, "sizes_of_the_largest_moments_within_atomic_spheres_μB": {"Ni": 0.56, "Ru": 0.26}}, "ground_state": {"method": "r²SCAN", "program": "dft", "energy_above_hull_meV_per_atom": 86, "band_gap_eV": 0.0, "magnetic_order": "antiferromagnetic"}, "notes_on_the_results": {"notes": ["The remaining notes are on the crystal's structure and ground state.", "DFT often gives a metal weak moments that the real one lacks, so this one's may not be real."]}, "run_times": {"this_property": ["HSE06 single point with band energies (10 atoms, 147 k-points, bands at 13 k-points, spin-polarised): 82 s on 16 vCPUs (AMD EPYC).", "HSE06 single point (10 atoms, 147 k-points, spin-polarised): 45 s on 16 vCPUs (AMD EPYC).", "Together these used 34 vCPU-minutes."]}}